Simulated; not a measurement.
{"formula": "C13H15N3O3", "space_group": "Cc", "property": "spin–orbit splittings at the band edges", "method": {"name": "r²SCAN with spin–orbit coupling", "program": "dft", "known_error": "In our tests on 11 semiconductors with no atom heavier than tellurium, r²SCAN's split-off energies were typically 5% under the measured ones (in Carrier and Wei, arXiv:cond-mat/0403409), while its gaps are usually too narrow, and its spin splittings have had only one test against measurement (Sakano et al., arXiv:1205.3005)."}, "notes": ["The bands, and so the gap, were made self-consistent with spin–orbit coupling, with no atom moved.", "Coordinates of k are in the reciprocal axes of the conventional cell.", "The remaining notes are on the crystal's structure and ground state.", "In a crystal of molecules, the gap in r²SCAN+rVV10 was typically 35 to 45% narrower than by G₀W₀ in our tests."], "structure": {"cell": {"a": 9.013, "b": 10.643, "c": 12.456, "beta": 102.98}, "sites": [["C", "4a", 0, 0.0097, 0], ["C", "4a", 0.0263, 0.3385, 0.4325], ["C", "4a", 0.0391, 0.3426, 0.3154], ["C", "4a", 0.1332, 0.032, 0.4601], ["C", "4a", 0.1368, 0.3761, 0.6147], ["C", "4a", 0.1467, 0.0164, 0.3514], ["C", "4a", 0.2507, 0.0927, 0.5349], ["C", "4a", 0.2738, 0.0605, 0.3182], ["C", "4a", 0.2732, 0.2756, 0.1145], ["C", "4a", 0.3767, 0.1384, 0.5023], ["C", "4a", 0.39, 0.1231, 0.393], ["C", "4a", 0.4013, 0.218, 0.0746], ["C", "4a", 0.401, 0.2137, 0.9632], ["H", "4a", 0.0076, 0.3329, 0.7826], ["H", "4a", 0.0487, 0.4394, 0.2887], ["H", "4a", 0.0588, 0.0322, 0.7926], ["H", "4a", 0.1421, 0.293, 0.3072], ["H", "4a", 0.1878, 0.2041, 0.1197], ["H", "4a", 0.2179, 0.3479, 0.0573], ["H", "4a", 0.238, 0.1073, 0.6184], ["H", "4a", 0.256, 0.4218, 0.7703], ["H", "4a", 0.2834, 0.0471, 0.2339], ["H", "4a", 0.3137, 0.3161, 0.1962], ["H", "4a", 0.2921, 0.4319, 0.4615], ["H", "4a", 0.3053, 0.2501, 0.9027], ["H", "4a", 0.3501, 0.4482, 0.6631], ["H", "4a", 0.4647, 0.1891, 0.5594], ["H", "4a", 0.4412, 0.2019, 0.7615], ["O", "4a", 0.0029, 0.0152, 0.0993], ["O", "4a", 0.0144, 0.3309, 0.865], ["O", "4a", 0.3771, 0.4608, 0.4237], ["N", "4a", 0.0179, 0.3283, 0.6504], ["N", "4a", 0.1441, 0.3838, 0.5079], ["N", "4a", 0.2581, 0.4159, 0.6899]], "relaxed_in": "r²SCAN+rVV10", "starting_structure": "a measured one from the Crystallography Open Database"}, "values": {"r²SCAN_gap_without_the_coupling_eV": 3.48, "r²SCAN_gap_with_the_coupling_eV": 3.48, "valence_top_at": "near k = (0.29, 0, −0.54)", "conduction_bottom_at": "Γ", "valence_spin_splitting_meV": 0, "conduction_spin_splitting_meV": 0, "conduction_spin_splitting_coefficient_α_eV_Å": "under 0.05"}, "ground_state": {"method": "r²SCAN+rVV10", "program": "dft", "energy_above_hull_meV_per_atom": 141, "magnetic_order": "none"}, "notes_on_the_results": {"notes": ["Without the coupling, neither edge is a threefold level that lies clear of the other bands, so no split-off energy is given.", "Spins at the valence edge: the band's two branches lie within 1 meV of each other. The edge is a valley away from the k-points at which time reversal makes them meet, so it has no linear coefficient.", "Spins at the conduction edge: the band's two branches lie within 1 meV of each other. Near Γ they have no splitting that is linear in k, or one with a coefficient under 0.05 eV Å.", "The remaining notes are on the crystal's structure and ground state.", "Its volume ends 6% smaller than in the measured structure from which it began. The calculation leaves out thermal and zero-point expansion."]}, "run_times": {"this_property": ["r²SCAN single point, 2 runs (68 atoms): 14 s (18 k-points) and 35 s (72 k-points) on 16 vCPUs (Intel Xeon).", "r²SCAN single point with band energies, 2 runs (68 atoms, 18 k-points): 12 s (bands at 17 k-points) and 60 s (bands at 53 k-points) on 16 vCPUs (Intel Xeon).", "r²SCAN+SOC single point with band energies (68 atoms, 18 k-points, with a search for the band edges over many further k-points): 2.7 min on 16 vCPUs (Intel Xeon).", "Together these used 75 vCPU-minutes."]}}